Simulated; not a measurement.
{"formula": "ScNiBi", "space_group": "F-43m", "property": "surface energy and band edges", "of": {"face": "(1 0 0)", "termination": "half a plane of Ni, with ScBi at 1.55 Å beneath it as cut"}, "method": {"name": "r²SCAN on a slab, with HSE06 for the band edges that are marked so", "program": "dft", "known_error": "In our tests on ten faces, ionisation energies were on average 0.4 eV off in HSE06 and 0.8 in r²SCAN, and up to 1.1 and 1.7 too low (MgO), and seven faces' affinities 0.3 and 0.4 eV off on average, and up to 0.9 and 1.2; the surface energy is untested."}, "notes": ["The slab has no spin, so any moment that Ni would take up at the face is left out.", "The band edges given are the crystal's own.", "The surface stress is rough: in our test on one face of a metal, it went from 0.8 to 1.9 N/m with the mesh and the thickness.", "The cut leaves half of one plane on each side, and a face that ends in a whole plane can have very different values.", "The cut breaks 10.4 Ni–Bi (2.69 Å), 10.4 Sc–Bi (3.10 Å) and 10.4 Sc–Ni (2.69 Å) bonds per nm², for the two new faces together.", "The slab is bare and stoichiometric. A learned potential (PET-OMat) chose its cut and starting positions, from which r²SCAN relaxed it, with its middle held. A reconstruction may have been missed.", "The remaining notes are on the crystal's structure and ground state.", "Without spin–orbit coupling, the gap in r²SCAN of a compound of Pb, Bi or Po can be far wider than the real one, as it is in PbTe and Bi₂Te₃."], "caution": "Some of these results are doubtful; see the notes after them.", "structure": {"cell": {"a": 6.21}, "sites": [["Sc", "4a", 0, 0, 0], ["Ni", "4c", 0.25, 0.25, 0.25], ["Bi", "4b", 0.5, 0.5, 0.5]], "relaxed_in": "r²SCAN", "starting_structure": "a calculated one from the Materials Project", "slab": {"atoms": 42, "thickness_A": 21.7, "surface_cell": {"a": 6.21, "b": 6.21, "gamma": 90.0}}}, "values": {"surface_energy_J_per_m2": 1.33, "ionisation_energy_eV": 3.68, "electron_affinity_eV": 3.42, "ionisation_energy_hse06_eV": 3.65, "electron_affinity_hse06_eV": 3.39, "work_function_eV": 3.47, "gap_at_face_eV": 0.0, "tensile_surface_stress_averaged_over_directions_N_per_m": 0.4, "outer_atoms_move_out_from_slab_middle_A": {"Ni": -0.4}}, "ground_state": {"method": "r²SCAN", "program": "dft", "energy_above_hull_meV_per_atom": 0, "magnetic_order": "none"}, "notes_on_the_results": {"notes": ["The face has states of its own at the Fermi level. Moments or a larger reconstruction could open a gap and lower the energy.", "HSE06 was run on a mesh that is coarse for a slab with no gap, so its band edges are less sure.", "The values leave out spin–orbit coupling, which takes the crystal's gap from 0.26 to 0.21 eV, and can move both band edges.", "Another cut of this face gives 1.4 J/m², as the mean of its two sides."]}, "run_times": {"this_property": ["The learned potential PET-OMat, first guess at the structure, which DFT may not use (3 atoms): 8 s on 4 vCPUs (Intel Xeon).", "The learned potential PET-OMat, screening and relaxations of candidate slabs, 3 runs (at most 128 atoms): from 24 s (1 face) to 65 s (7 faces) on 16 vCPUs, summing to 1.9 min.", "r²SCAN relaxation in a fixed cell, 10 runs (cell with vacuum): from 11 s (12 atoms, 81 k-points, 3 steps) to 66 s (42 atoms, 36 k-points, 4 steps) on 16 vCPUs (AMD EPYC), summing to 5.2 min.", "r²SCAN relaxation in a fixed cell (12 atoms, 36 k-points, cell with vacuum, 4 steps): 27 s on 4 vCPUs (AMD EPYC).", "r²SCAN single point, 14 runs: from 11 s (3 atoms, 490 k-points) to 75 s (21 atoms, 35 k-points, cell with vacuum) on 4 vCPUs (AMD EPYC), summing to 8.7 min.", "r²SCAN single point, 8 runs (cell with vacuum): from 25 s (18 atoms, 169 k-points) to 94 s (42 atoms, 81 k-points) on 16 vCPUs (AMD EPYC), summing to 5.8 min.", "r²SCAN single point with band energies, 2 runs (cell with vacuum): 54 s (30 atoms, 35 k-points, bands at 26 k-points) and 1.7 min (42 atoms, 81 k-points, bands at 16 k-points) on 16 vCPUs (AMD EPYC).", "r²SCAN single point with band energies, 2 runs (3 atoms, bands at 1 k-point): 6 s (6×6×6 k-mesh) and 6 s (7×7×7 k-mesh) on 4 vCPUs (AMD EPYC).", "HSE06 single point with band energies (3 atoms, 6×6×6 k-mesh, bands at 1 k-point): 12 s on 16 vCPUs (AMD EPYC).", "HSE06 single point, 4 runs (cell with vacuum): from 2.0 min (12 atoms, 25 k-points) to 41 min (30 atoms, 16 k-points) on 16 vCPUs (AMD EPYC), summing to 53 min.", "Together these used 19 vCPU-hours.", "These runs were for 4 cuts of its faces together."]}}